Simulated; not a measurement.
{"step": "IrH(CO)3* → Ir(CO)3* + H*", "face": "IrAl(110)", "about": "Part of a network of reactions for the thermal atomic layer deposition of IrAl on itself. The slab was cut from the crystal at rev-vdW-DF2's lattice (a = 3.006 Å), and is 6.5 Å thick, with its lowest 50% of atoms held and Al and Ir outermost. In rev-vdW-DF2 it had the lowest surface energy, by only 1 to 3%, of 8 endings of 5 low-index faces that aren't polar, each in its smallest cell, at chemical potentials midway between those of the film's equilibria with its two neighbouring solids. In rev-vdW-DF2's tests of this slab with Cl, CO and an adatom, a finer k-mesh than the energies' moved an energy of adsorption by up to 0.04 eV (2.2%), a wider cell (where the site was the same) by 0.02 eV (1.0%), and more held layers by 0.08 eV (4.1%), where the percentages are of those energies' mean size.", "method": "Plane-wave PAW DFT in our DFT code. rev-vdW-DF2 made the structures and vibrations, from starts that learned potentials proposed, and r²SCAN+rVV10, optB88-vdW and RPBE are single points on those structures. optB88-vdW is close kin to rev-vdW-DF2, so their agreement shows little, and RPBE has no dispersion, so it binds large fragments too weakly. A star marks what is adsorbed. Each fragment is alone in its cell on a clean face, where a film that grows is crowded and rough. Energies are electronic, with no zero-point energy unless they say so. The slab is Al32Ir32, with its lowest 32 atoms held, in a cell of 1.02 nm² by 25 Å, with a dipole correction. Its k-mesh is 2×2 shifted for structures and 3×3 for energies, which are extrapolated from a Gaussian smearing of 0.2 eV. Each energy had a search for lower electronic states. rev-vdW-DF2's also tested for a magnet, and the other methods have spin only where it found one. Wavenumbers are with the slab held still, so by the reduced mass the stretch of a bond to one of its atoms is too low, by up to about half where that atom is much the lighter. Reactants and products are each at their lowest found, and apart, from runs that aren't among those timed here. Atoms count as bonded within 1.22 times the sum of their covalent radii plus 0.1 Å, and hollows of different stacking aren't told apart.", "search": "The learned potential PET-MAD began 18 scans and 40 guesses with the bonds half made, and refined the lowest, which it also tried at 24 other places. Another learned potential climbed from 32 copies of the lowest tops. DFT tried 2 of the lowest paths, and a lower one may exist. Moves between sites and conformers are taken to be faster than the step. One calculator jumped between all these structures, which is the likely cause of any warning on its trajectory's energy.", "known_errors": ["Against 15 barriers of small molecules on Ru, Rh, Ir and NiAl, derived from measurements (three are those of functionals that match molecular beams, one of them RPBE), the mean absolute error was 0.41 eV (46% of the mean size) in rev-vdW-DF2, 0.50 (55%) in r²SCAN+rVV10, 0.35 (39%) in optB88-vdW and 0.16 (18%) in RPBE. On average rev-vdW-DF2 put the 7 from the gas 0.56 eV (77%) too low, the 5 splittings on the surface 0.29 eV (31%) too low and the 3 recombinations 0.28 eV (22%) too high. In rev-vdW-DF2, 29 differences between them of over 0.2 eV (0.87 on average) were 58% off, and 86% had the right sign. So rev-vdW-DF2 missed our pass mark (0.2 eV and 25%, with differences under 50% off and 85% right in sign). RPBE met it. Trends between faces are barely tested. No measured case had a halogen, a precursor or a large ligand, or was on Mo or a silicide.", "In all 26 whole reactions that were checked against tabulated enthalpies (of metal halides, carbonyls and RuO₄), all four methods put the way from the gaseous precursor to the film too far uphill, by a mean 1.6 to 1.9 eV a molecule (47% to 57% of the mean size). Their spread doesn't show this error, and how it's shared among the steps is unknown.", "A random 162 steps were searched again on PET-MAD alone, about three times as hard and from another seed. In rev-vdW-DF2 its top was over 0.1 eV lower (about 14% of a typical barrier) in 24, and that much higher in 11. Only 10 of the lower ones were converged saddles that lead to the products, and those were at most 0.5 eV lower.", "As a test of the program alone, VASP made r²SCAN+rVV10 single points on the same structures for 1099 steps of smaller fragments without spin. Its barriers differed from our DFT code's by a mean 0.004 eV (0.6% of their mean size), and by at most 0.03."], "outcome": "The top is a saddle that was converged on DFT's forces, with a negative curvature along its mode. DFT relaxations from its two sides gave the structures before and after it. Those could stop at 0.05 eV/Å, so either may be a shelf and no true minimum.", "top_above_the_reactants_eV": {"rev-vdW-DF2": 0.05, "r²SCAN+rVV10": 0.05, "optB88-vdW": 0.05, "RPBE": 0.03, "range": "0.02 eV, of values near zero (0.00 eV without RPBE)"}, "reaction_energy_eV": {"rev-vdW-DF2": -0.6, "r²SCAN+rVV10": -0.64, "optB88-vdW": -0.57, "RPBE": -0.52, "range": "0.12 eV, 21% of their mean size (0.07 eV without RPBE)", "signs": "agree"}, "rates": {"about": "By transition-state theory, at kT/h over the highest in free energy of the top and the two sides, with no tunnelling, diffusion or count of equivalent paths. Where two fragments meet, a constant is per site, and is to be multiplied by both coverages. The adsorbate's atoms vibrate harmonically on a rigid slab, with imaginary modes and those under 50 cm⁻¹ raised to that, which understates the entropy of what is loosely bound.", "°C": [200, 300, 400], "forward": {"rev-vdW-DF2_zero_point_change_to_the_top_eV": -0.02, "rev-vdW-DF2_prefactor_over_the_top_at_300_°C_per_s": "1.0e+13", "log10_rate_constant_per_s": {"rev-vdW-DF2": [12.7, 12.8, 12.9], "r²SCAN+rVV10": [12.7, 12.8, 12.9], "optB88-vdW": [12.7, 12.8, 12.9], "RPBE": [12.9, 12.9, 13.0], "range": [0.2, 0.1, 0.1], "range_without_RPBE": [0.0, 0.0, 0.0]}}, "backward": {"rev-vdW-DF2_zero_point_change_to_the_top_eV": -0.02, "rev-vdW-DF2_prefactor_over_the_top_at_300_°C_per_s": "1.2e+13", "log10_rate_constant_per_s": {"rev-vdW-DF2": [6.4, 7.6, 8.4], "r²SCAN+rVV10": [5.9, 7.2, 8.1], "optB88-vdW": [6.7, 7.8, 8.6], "RPBE": [7.3, 8.3, 9.1], "range": [1.4, 1.1, 1.0], "range_without_RPBE": [0.8, 0.6, 0.5]}}}, "in_rev-vdW-DF2": {"apart": {"IrH(CO)3*": "Ir to 2 Al and 2 Ir; C to 1 Ir; H to 1 Ir", "Ir(CO)3*": "Ir to 2 Al and 2 Ir; C to 1 Ir (×2)", "H*": "H to 1 Ir"}, "along_the_path": {"before": {"eV_against_the_top_on_the_structures_mesh": -0.03, "parting_Ir1–H8_Å": 1.93, "bonded": "Ir to 2 Al and 2 Ir; C to 1 Ir; H to 1 Ir"}, "top": {"eV_against_the_top_on_the_structures_mesh": 0.0, "parting_Ir1–H8_Å": 2.36, "bonded": "Ir to 2 Al and 2 Ir; C to 1 Ir; H to 1 Ir"}, "after": {"eV_against_the_top_on_the_structures_mesh": -0.06, "parting_Ir1–H8_Å": 3.06, "bonded": "Ir to 2 Al and 2 Ir; C to 1 Ir; H to 1 Ir"}}, "at_the_top": {"bonds_to_the_slab_Å": {"Ir1–Al(s)": [2.56, 2.56], "Ir1–Ir(s)": [2.84, 3.02], "C2–Ir(s)": [2.08], "H8–Ir(s)": [1.65]}, "own_bonds_Å": {"Ir1–C2": 2.03, "C2–O3": 1.18, "Ir1–C4": 1.92, "C4–O5": 1.15, "Ir1–C6": 1.92, "C6–O7": 1.15}, "bader_charge_e": -0.97, "bader_charges_e": {"Ir1": -0.29, "C2": 0.82, "O3": -1.1, "C4": 0.94, "O5": -1.1, "C6": 0.94, "O7": -1.1, "H8": -0.09}, "work_function_eV": {"clean": 5.22, "with_it": 5.64}, "d_band_centre_of_the_bonded_atoms_when_clean_eV": -1.69, "largest_move_of_a_slab_atom_Å": 0.16, "wavenumbers_cm-1": "329i 31 50 52 64 71 81 86 127 224 354 377 381 418 440 447 476 480 511 528 1802 1895 1987 2021", "structure_Å": "Ir1 0.00 0.00 1.88; C2 1.65 -1.17 1.98; O3 2.32 -1.64 2.83; C4 -1.18 -1.01 3.01; O5 -1.89 -1.57 3.72; C6 0.57 1.44 3.01; O7 0.86 2.30 3.72; H8 -1.90 1.34 1.48; Al(s) 0.84 1.42 -0.08; Al(s) -1.06 -1.26 -0.08; Ir(s) -1.82 1.29 -0.16; Ir(s) 1.65 -1.17 -0.10"}}, "run_times": ["a search for a fragment's poses with the learned potential PET-MAD (72 atoms): 539 s on 16 vCPUs (AMD EPYC).", "a search for a step's saddles with the learned potential PET-MAD (72 atoms): 2,368 s on 16 vCPUs (Intel Xeon).", "rev-vdW-DF2 search for a saddle and its ends in our DFT code, with the learned potential PET-MAD choosing the steps (72 atoms): 371 s on 16 vCPUs (AMD EPYC).", "rev-vdW-DF2 relaxation of a slab in our DFT code (64 atoms): 18 s on 16 vCPUs (AMD EPYC).", "rev-vdW-DF2 single point on a slab in our DFT code, with a search for lower electronic states, 3 runs (64 to 72 atoms): 13 to 169 s each on 16 vCPUs (AMD EPYC).", "r²SCAN+rVV10 single point on a slab in our DFT code, with a search for lower electronic states, 2 runs (64 to 72 atoms): 79 to 161 s each on 16 vCPUs (AMD EPYC, Intel Xeon).", "optB88-vdW single point on a slab in our DFT code, with a search for lower electronic states, 2 runs (64 to 72 atoms): 30 to 132 s each on 16 vCPUs (AMD EPYC, Intel Xeon).", "RPBE single point on a slab in our DFT code, with a search for lower electronic states, 2 runs (64 to 72 atoms): 19 to 47 s each on 16 vCPUs (AMD EPYC, Intel Xeon).", "searches for saddles and their ends with a learned potential, and not DFT (72 atoms): 9 s on one shared H100.", "rev-vdW-DF2 force constants of an adsorbate by finite differences in our DFT code, 2 runs (72 atoms): 219 to 510 s each on 16 vCPUs (AMD EPYC, Intel Xeon)."]}